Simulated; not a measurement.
{"step": "HfCp(NH)Cl2* → Hf(HCl)CpNCl*", "abbreviations": {"Cp": "cyclopentadienyl, C5H5"}, "face": "HfN(100)", "about": "Part of a network of reactions for the thermal atomic layer deposition of HfN on itself. The slab was cut from the crystal at rev-vdW-DF2's lattice (a = 4.529 Å), and is 6.9 Å thick, with its lowest 50% of atoms held and Hf and N outermost. In rev-vdW-DF2 it had the lowest surface energy of 6 endings with the film's own formula, of 6 low-index faces that aren't polar, each in its smallest cell. In rev-vdW-DF2's tests of this slab with Cl, CO and an adatom, a finer k-mesh than the energies' moved an energy of adsorption by up to 0.02 eV (1.1%), a wider cell (where the site was the same) by 0.01 eV (0.6%), and more held layers by 0.07 eV (3.0%), where the percentages are of those energies' mean size. Its low work function can bring the program's warning of density in the vacuum, but 7.5 Å more vacuum moved the energies of NH₃, NH₂ and Br by at most 0.001 eV (0.1% of their binding). Vibrations are taken on a rigid slab, so by the reduced mass the stretch of a bond to one of its N, other than H's, can be a quarter or more too low.", "method": "Plane-wave PAW DFT in our DFT code. rev-vdW-DF2 made the structures and vibrations, from starts that learned potentials proposed, and r²SCAN+rVV10, optB88-vdW and RPBE are single points on those structures. optB88-vdW is close kin to rev-vdW-DF2, so their agreement shows little, and RPBE has no dispersion, so it binds large fragments too weakly. A star marks what is adsorbed. Each fragment is alone in its cell on a clean face, where a film that grows is crowded and rough. Energies are electronic, with no zero-point energy unless they say so. The slab is Hf40N40, with its lowest 40 atoms held, in a cell of 1.03 nm² by 25 Å, with a dipole correction. Its k-mesh is 2×2 shifted for structures and 3×3 for energies, which are extrapolated from a Gaussian smearing of 0.2 eV. Each energy had a search for lower electronic states. rev-vdW-DF2's also tested for a magnet, and the other methods have spin only where it found one. Wavenumbers are with the slab held still, so by the reduced mass the stretch of a bond to one of its atoms is too low, by up to about half where that atom is much the lighter. Reactants and products are each at their lowest found, and apart, from runs that aren't among those timed here. Atoms count as bonded within 1.22 times the sum of their covalent radii plus 0.1 Å, and hollows of different stacking aren't told apart.", "search": "The learned potential PET-MAD began 36 scans and 80 guesses with the bonds half made, and refined the lowest. DFT tried 1 of the lowest paths, and a lower one may exist. Moves between sites and conformers are taken to be faster than the step. One calculator jumped between all these structures, which is the likely cause of any warning on its trajectory's energy.", "known_errors": ["Against 15 barriers of small molecules on Ru, Rh, Ir and NiAl, derived from measurements (three are those of functionals that match molecular beams, one of them RPBE), the mean absolute error was 0.41 eV (46% of the mean size) in rev-vdW-DF2, 0.50 (55%) in r²SCAN+rVV10, 0.35 (39%) in optB88-vdW and 0.16 (18%) in RPBE. On average rev-vdW-DF2 put the 7 from the gas 0.56 eV (77%) too low, the 5 splittings on the surface 0.29 eV (31%) too low and the 3 recombinations 0.28 eV (22%) too high. In rev-vdW-DF2, 29 differences between them of over 0.2 eV (0.87 on average) were 58% off, and 86% had the right sign. So rev-vdW-DF2 missed our pass mark (0.2 eV and 25%, with differences under 50% off and 85% right in sign). RPBE met it. Trends between faces are barely tested. No measured case had a halogen, a precursor or a large ligand, or was on Mo or a silicide.", "In all 26 whole reactions that were checked against tabulated enthalpies (of metal halides, carbonyls and RuO₄), all four methods put the way from the gaseous precursor to the film too far uphill, by a mean 1.6 to 1.9 eV a molecule (47% to 57% of the mean size). Their spread doesn't show this error, and how it's shared among the steps is unknown.", "A random 162 steps were searched again on PET-MAD alone, about three times as hard and from another seed. In rev-vdW-DF2 its top was over 0.1 eV lower (about 14% of a typical barrier) in 24, and that much higher in 11. Only 10 of the lower ones were converged saddles that lead to the products, and those were at most 0.5 eV lower.", "As a test of the program alone, VASP made r²SCAN+rVV10 single points on the same structures for 1099 steps of smaller fragments without spin. Its barriers differed from our DFT code's by a mean 0.004 eV (0.6% of their mean size), and by at most 0.03."], "outcome": "On the lowest proposed path DFT found no saddle, and its products relaxed straight back to the reactants. The path may rise further, so the barrier is a lower bound for it. The top is no stationary point: DFT relaxed it with its reacting coordinates held where PET-MAD's path was highest, and with springs on any other bond within the adsorbate that was about to part.", "reaction_energy_eV": {"rev-vdW-DF2": 3.01, "r²SCAN+rVV10": 2.8, "optB88-vdW": 3.01, "RPBE": 3.2, "range": "0.40 eV, 13% of their mean size (0.21 eV without RPBE)", "signs": "agree"}, "in_rev-vdW-DF2": {"apart": {"HfCp(NH)Cl2*": "Hf to 4 Hf and 1 N; C to 1 Hf; Cl to 1 Hf (×2); N to 1 Hf", "Hf(HCl)CpNCl*": "Hf to 4 Hf and 1 N; C to 1 Hf (×2); C to 2 Hf (×3); Cl to 1 Hf; N to 1 Hf"}, "along_the_path": {"before": {"eV_against_the_top_on_the_structures_mesh": -3.2, "parting_N14–H15_Å": 1.02, "forming_Cl13–H15_Å": 3.75, "bonded": "Hf to 4 Hf and 1 N; Cl to 1 Hf (×2); N to 1 Hf"}, "top": {"eV_against_the_top_on_the_structures_mesh": 0.0, "parting_N14–H15_Å": 2.69, "forming_Cl13–H15_Å": 1.28, "bonded": "Hf to 4 Hf and 1 N; Cl to 1 Hf (×2); N to 1 Hf"}}, "at_the_top": {"bonds_to_the_slab_Å": {"Hf1–N(s)": [2.41], "Hf1–Hf(s)": [3.07, 3.07, 3.51, 3.75], "Cl12–Hf(s)": [2.6], "Cl13–Hf(s)": [2.89], "N14–Hf(s)": [1.95]}, "own_bonds_Å": {"Hf1–C2": 2.61, "Hf1–C4": 2.54, "C2–C4": 1.43, "Hf1–C6": 2.46, "C4–C6": 1.41, "Hf1–C8": 2.44, "C6–C8": 1.44, "Hf1–C10": 2.59, "C2–C10": 1.41, "C8–C10": 1.44, "Hf1–Cl12": 2.69, "Hf1–Cl13": 3.03, "Hf1–N14": 1.93, "Cl13–H15": 1.28}, "bader_charge_e": -1.05, "bader_charges_e": {"Hf1": 1.82, "C2": -0.13, "C4": -0.14, "C6": -0.13, "C8": -0.3, "C10": -0.13, "Cl12": -0.74, "Cl13": -0.34, "N14": -1.46}, "work_function_eV": {"clean": 2.87, "with_it": 3.29}, "d_band_centre_of_the_bonded_atoms_when_clean_eV": 1.44, "largest_move_of_a_slab_atom_Å": 0.4, "wavenumbers_cm-1": "448i 133i 47 62 72 76 79 97 107 116 134 154 190 222 230 259 271 286 590 595 618 711 743 767 796 828 829 866 872 986 996 1049 1052 1109 1237 1329 1356 1409 1424 2839 3024 3118 3131 3142 3153", "structure_Å": "Hf1 0.00 0.00 2.39; C2 0.28 -1.46 4.54; H3 1.14 -1.30 5.20; C4 -0.96 -0.77 4.62; H5 -1.24 -0.01 5.35; C6 -1.78 -1.23 3.56; H7 -2.78 -0.87 3.33; C8 -1.02 -2.18 2.79; H9 -1.45 -2.88 2.07; C10 0.24 -2.35 3.46; H11 1.06 -2.96 3.10; Cl12 2.66 -0.37 2.53; Cl13 1.44 2.63 2.77; N14 -1.40 1.31 2.18; H15 0.33 3.26 2.85; Hf(s) 2.44 -0.67 -0.04; Hf(s) -0.69 -1.73 -0.04; Hf(s) 1.40 2.41 -0.11; Hf(s) -1.70 1.40 0.26; N(s) 0.40 0.35 0.04"}}, "notes": ["In RPBE the top lies below the reactants or the products, so the barrier is only the rise to the higher of those."], "run_times": ["a search for a fragment's poses with the learned potential PET-MAD (95 atoms): 781 s on 16 vCPUs (Intel Xeon).", "a search for a step's saddles with the learned potential PET-MAD (95 atoms): 1,316 s on 16 vCPUs (Intel Xeon).", "rev-vdW-DF2 search for a saddle and its ends in our DFT code, with the learned potential PET-MAD choosing the steps (95 atoms): 1,102 s on 16 vCPUs (AMD EPYC).", "rev-vdW-DF2 relaxation of a slab in our DFT code (80 atoms): 41 s on 16 vCPUs (AMD EPYC).", "rev-vdW-DF2 single point on a slab in our DFT code, with a search for lower electronic states, 3 runs (80 to 95 atoms): 50 to 641 s each on 16 vCPUs (AMD EPYC, Intel Xeon).", "r²SCAN+rVV10 single point on a slab in our DFT code, with a search for lower electronic states, 2 runs (80 to 95 atoms): 185 to 283 s each on 16 vCPUs (AMD EPYC).", "optB88-vdW single point on a slab in our DFT code, with a search for lower electronic states, 2 runs (80 to 95 atoms): 68 to 70 s each on 16 vCPUs (AMD EPYC, Intel Xeon).", "RPBE single point on a slab in our DFT code, with a search for lower electronic states, 2 runs (80 to 95 atoms): 60 to 137 s each on 16 vCPUs (AMD EPYC, Intel Xeon).", "rev-vdW-DF2 force constants of an adsorbate by finite differences in our DFT code, 3 runs (95 atoms): 828 to 1,194 s each on 16 vCPUs (AMD EPYC, Intel Xeon)."]}